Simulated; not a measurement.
{"formula": "Be2NpI8", "space_group": "C2/m", "property": "magnetic ground state among collinear orders", "method": {"name": "r²SCAN+rVV10", "program": "dft", "known_error": "On compounds of Ce, Yb and the actinides in our tests, it told rightly whether a magnet has a net moment or is an antiferromagnet in 29 of 41, and gave moments to 30 of 43 that have no magnetic order."}, "notes": ["The moments are spins alone, and a site's is that within a sphere whose radius is about 0.4 of its atom's shortest bond.", "A label such as I1 counts that element's sites, in the structure's order.", "The values with spin–orbit coupling rest on a further run, with no atom moved and the spins started along c. All the others leave it out. A small change in an actinide's spin doesn't show that the coupling matters little.", "A partly filled 5f shell has several states in r²SCAN, and a calculation can end in one that is up to 0.1 eV per atom above the lowest, with another gap and another ranking of the magnetic orders.", "The moments on neptunium are the spins alone, without the orbital moment, which opposes the spin and is usually as large or larger. The real moments on neptunium, and their order, may be quite different, or they may vanish.", "r²SCAN puts the filled 5f levels of neptunium too high and the empty ones too low, so the real gap may be much wider than r²SCAN's, as it was by 1.5 to 2 eV in our tests of three dioxides."], "caution": "Some of these results are doubtful; see the notes after them.", "structure": {"cell": {"a": 14.25, "b": 8.663, "c": 6.777, "beta": 92.74}, "sites": [["Be", "4i", 0.1797, 0, 0.6341], ["Np", "2a", 0, 0, 0], ["I", "4i", 0.1744, 0, 0.2689], ["I", "4i", 0.3359, 0, 0.7398], ["I", "8j", 0.092, 0.2297, 0.7421]], "relaxed_in": "r²SCAN+rVV10", "starting_structure": "a calculated one from the Alexandria database"}, "values": {"magnetic_order": "antiferromagnetic", "kind_of_order_is_decided_in_this_method": false, "net_moment_μB_per_formula_unit": 0.0, "site_moments_μB": {"Np": [3.2, -3.2], "I1": [0.03, -0.03], "I3": [0.03, -0.03]}, "with_spin_orbit": {"sizes_of_spin_moments_μB": {"Np": 3.04}}, "without_it_on_the_same_k_points": {"sizes_of_spin_moments_μB": {"Np": 3.2}}, "list_of_orders_from_another_structure_or_filling": null}, "ground_state": {"method": "r²SCAN+rVV10", "program": "dft", "energy_above_hull_meV_per_atom": null}, "notes_on_the_results": {"notes": ["The crystal's relaxation moved far from the starting structure.", "The magnetic order is undecided, since the lowest states are too close to rank with confidence. One of them has a net moment of 3.0 μB per formula unit, and the values are for another. Spins are parallel out to 6.78 Å, and opposed in half of the Np–Np pairs at 8.34 Å and in all at 8.66 Å. The spins form alternating (110) layers, 7.4 Å apart. With its spins parallel, the net moment is 3.00 μB per formula unit, which counts the spin outside the spheres too.", "This is the lowest state found from ten collinear starts. The comparison of the orders puts this state 0.3 meV per Np below parallel spins.", "Parallel spins gain 121 meV per Np in a state that another run of the search reached, and that their final run lacks. The comparison of the orders is with that run, which has 50% of this state's k-points. Such a coarse mesh can put its energy several meV per magnetic atom off. So the difference isn't counted as a coupling of the spins, and parallel ones may lie lower still. Much of that gain may come from another filling of the f orbitals.", "The ground state's band edges weren't searched for again with spin–orbit coupling, so its gap with that may be too wide."]}}